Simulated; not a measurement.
{"formula": "Na2Hf(OH)6", "space_group": "R-3", "property": "relaxed structure and formation energy", "method": {"name": "r²SCAN+rVV10", "program": "dft", "known_error": "On layered crystals in our tests, it missed measured formation enthalpies by 0.08 eV per atom and volumes by 1.9% on average. Its competing phases and elements may have used any of our builds. Put on one zero, their energies agreed within 0.13 meV per atom in nine of ten, but about one magnetic run in fifty ended in another state."}, "notes": ["The values with spin–orbit coupling rest on a further run, with no atom moved. All the others leave it out.", "The hull is built from a list of measured and predicted phases of these elements, in the same method. Most of those were relaxed by a learned potential and then loosely by DFT, which in a few left the potential's cell as it was.", "In our tests the cohesive energies of 22 transition metals missed by 0.4 eV per atom on average, and a compound carries its elements' errors in proportion.", "The formation energy leaves out zero-point energy, which matters with so much hydrogen.", "The formation energy is relative to bcc Na, hcp Hf, O₂ molecules and H₂ molecules.", "Our list of phases has no other structure of this formula, so none was compared.", "The gap in r²SCAN+rVV10 is typically 20 to 30% too narrow, by our tests."], "caution": "Some of these results are doubtful; see the notes after them.", "values": {"formation_energy_eV_per_atom": -1.801, "energy_above_hull_meV_per_atom": 11, "cohesive_energy_eV_per_atom": 4.47, "band_gap_eV": 5.31, "gap_is_direct": false, "least_direct_gap_eV": 5.34, "density_g_per_cm3": 3.84, "volume_Å3_per_atom": 9.42, "magnetic_order": "none", "formation_energy_with_spin_orbit_eV_per_atom": -1.8, "band_gap_with_spin_orbit_eV": 5.31, "least_direct_gap_with_spin_orbit_eV": 5.31, "dimensions_of_bonding": 2, "is_polar": false, "nearest_neighbours_Å": {"O–H": 0.96, "Hf–O": 2.09, "Na–O": 2.38}, "neighbours": {"Na": "6 O (3 at 2.38 and 3 at 2.39 Å) [NaO₆ octahedron, angles 74 to 100°]", "Hf": "6 O at 2.09 Å [HfO₆ octahedron]", "O": "1 H at 0.96 Å, 1 Hf at 2.09 Å and 2 Na at 2.38 and 2.39 Å", "H": "1 O at 0.96 Å, facing 1 O at 2.39 Å (O–H···O 120°)"}, "shortest_distances_of_other_pairs_Å": {"Na–Hf": 3.41, "Na–Na": 3.41}, "lowest_mixture_of_other_formulas": [{"formula": "NaOH·H2O", "space_group": "P-1", "share_of_atoms": 0.8, "formation_energy_eV_per_atom": -1.3, "structure_is_by_analogy": true}, {"formula": "HfO2", "space_group": "P2_1/c", "share_of_atoms": 0.2, "formation_energy_eV_per_atom": -3.864, "structure_is_from": "the Materials Project"}], "energy_above_that_mixture_meV_per_atom": 11}, "measured": ["Measured at an unlisted temperature: a = 6.001 Å and c = 14.205 Å (Kristallografiya 44, 1054, 1999; COD 1522053). The relaxed volume is 4.3% smaller. In the measured cell, the relaxed fractional coordinates put every atom but H within 0.05 Å of its measured place, and every H within 0.19 Å. A measured place of H is often rough, above all where it was found with X-rays, which hardly see H and put it too near the atom that it is bonded to.", "Measured: volume 9.84 Å³/atom (diffraction)."], "structure": {"cell": {"a": 5.913, "c": 14.005}, "sites": [["Na", "6c", 0, 0, 0.332], ["Hf", "3a", 0, 0, 0], ["O", "18f", 0.0037, 0.2966, 0.0819], ["H", "18f", -0.0266, 0.7034, 0.8499]], "relaxed_in": "r²SCAN+rVV10", "before_relaxation": {"source": "a measured one from the Crystallography Open Database", "space_group": "R-3", "cell": {"a": 6.001, "c": 14.205}, "sites": [["Na", "6c", 0, 0, 0.3323], ["Hf", "3a", 0, 0, 0], ["O", "18f", 0.006, 0.291, 0.081], ["H", "18f", 0.01, 0.72, 0.85]]}}, "notes_on_the_results": {"notes": ["DFT reaches this structure both by itself and after a learned potential has taken the relaxation's first steps. Its relaxation looked for no distortion of lower symmetry, except any that an order of spins or orbitals brings. A separate calculation of its harmonic phonons, in the same method, gave an imaginary mode. That may mean that the crystal would distort at 0 K. These values are for the structure as given.", "Through its 6 O, Na shares edges with 3 Na and 3 Hf. Through its 6 O, Hf shares edges with 6 Na.", "The strongest bonds, judged by their lengths, form layers, and the shortest contact between those is H–H at 2.07 Å. Between atoms other than H it is O–O at 2.99 Å.", "The relaxed crystal is itself among the listed phases, one from the Materials Project, and the Materials Project or the COD lists a sample in its space group.", "No moments survive from a start with parallel spins.", "The band gap is indirect, from a point near k = (0.06, 0.51, 0.33) to Γ. The least direct gap lies at Γ. Here k is in the reciprocal axes of the conventional cell."]}, "run_times": {"relaxation_and_ground_state": ["r²SCAN+rVV10 single point, 3 runs (15 atoms): from 8 s (4×4×4 k-mesh, spin-polarised) to 11 s (50 k-points) on 4 vCPUs (Intel Xeon), summing to 27 s.", "r²SCAN+rVV10 relaxation, 2 runs (15 atoms): 7 s (7×7×7 k-mesh, 2 steps) and 14 s (4×4×4 k-mesh, 9 steps) on 16 vCPUs (Intel Xeon).", "r²SCAN+rVV10 relaxation, 2 runs (15 atoms, 50 k-points): 6 s (5 steps) and 22 s (8 steps) on 4 vCPUs (Intel Xeon).", "r²SCAN+rVV10 single point with band energies (15 atoms, 4×4×4 k-mesh, bands at 81 k-points): 5 s on 16 vCPUs (Intel Xeon).", "r²SCAN+rVV10 single point with band energies, 2 runs (15 atoms, 4×4×4 k-mesh): 10 s (bands at 15 k-points) and 12 s (bands at 33 k-points) on 4 vCPUs (Intel Xeon).", "r²SCAN+rVV10+SOC single point with band energies (15 atoms, 50 k-points, bands at 11 k-points): 15 s on 16 vCPUs (Intel Xeon).", "Together these used 16 vCPU-minutes."]}}